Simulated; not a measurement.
{"formula": "MgZrRhIn", "space_group": "F-43m", "property": "spin–orbit splittings at the band edges", "method": {"name": "r²SCAN with spin–orbit coupling", "program": "dft", "known_error": "In our tests on 11 semiconductors with no atom heavier than tellurium, r²SCAN's split-off energies were typically 5% under the measured ones (in Carrier and Wei, arXiv:cond-mat/0403409), while its gaps are usually too narrow, and its spin splittings have had only one test against measurement (Sakano et al., arXiv:1205.3005)."}, "notes": ["The bands, and so the gap, were made self-consistent with spin–orbit coupling, with no atom moved.", "The remaining notes are on the crystal's structure and ground state.", "In an intermetallic compound, boride, carbide or silicide of a transition metal, the gap in r²SCAN can be too wide as well as too narrow."], "structure": {"cell": {"a": 6.599}, "sites": [["Mg", "4a", 0, 0, 0], ["Zr", "4c", 0.25, 0.25, 0.25], ["Rh", "4b", 0.5, 0.5, 0.5], ["In", "4d", 0.75, 0.75, 0.75]], "relaxed_in": "r²SCAN", "starting_structure": "a calculated one from the Open Quantum Materials Database"}, "values": {"r²SCAN_gap_without_the_coupling_eV": 0.56, "r²SCAN_gap_with_the_coupling_eV": 0.55, "valence_top_at": "L", "conduction_bottom_at": "X", "valence_spin_splitting_meV": 0, "valence_spin_splitting_coefficient_α_eV_Å": 0.08, "conduction_spin_splitting_meV": 0, "conduction_spin_splitting_coefficient_α_eV_Å": 0.06}, "ground_state": {"method": "r²SCAN", "program": "dft", "energy_above_hull_meV_per_atom": 66, "magnetic_order": "none"}, "notes_on_the_results": {"notes": ["Without the coupling, neither edge is a threefold level that lies clear of the other bands, so no split-off energy is given.", "Spins at the valence edge: the band's two branches lie within 1 meV of each other. Near L they part by 2αk, with a linear coefficient α of 0.08 eV Å along [1 1 1] and next to nothing across it. The two branches carry next to no spin.", "Spins at the conduction edge: the band's two branches lie within 1 meV of each other. Near X they part by 2αk, with a linear coefficient α of 0.06 eV Å across [1 0 0] and next to nothing along it. The spins turn the opposite way to k as k goes round the point, in Dresselhaus's pattern. Their component along any one axis makes up at most 50% of their squared length, with each direction of k weighted by its splitting squared. The points that are equivalent to it, or nearly, have other axes, and over them all the share is 33%. Rashba's pattern makes up 0% of the spins' squared length, with the same weights."]}, "run_times": {"this_property": ["r²SCAN+SOC single point with band energies (4 atoms, 6×6×6 k-mesh, with a search for the band edges over many further k-points): 10 s on 4 vCPUs (Intel Xeon)."]}}